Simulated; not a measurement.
{"formula": "Zn2InGa9", "space_group": "I4_1/amd", "property": "orbital make-up of the electronic states", "method": {"name": "r²SCAN, with Löwdin's projections of the states", "program": "our DFT code", "known_error": "In our tests on 61 crystals, our DFT code and VASP agreed within 0.05 eV on a centre and 1 point on a share nine times in ten, but another choice of orbitals often changes a share by 10 to 60% of itself, and typically moves a centre by 0.1 eV, or by 0.3 for an early metal's d and 0.7 for a metal's p."}, "notes": ["Our DFT code projects the states on free atoms' orbitals, made orthogonal by Löwdin's method, and our own script averages over energy, so counts and shares are approximate.", "A shell's centre is the mean energy of the middle 80% of its filled states, over all its element's atoms, and its marks are the means around their 10% and 90% points. Its count includes its share of the bonds, so a formally empty shell has one too.", "In our tests against measurement (in arXiv:1505.05245 and arXiv:2007.11150), r²SCAN put the d states of Zn and Cd 1.6 to 3.2 eV too high.", "Energies are from the Fermi level, and states are counted down to −17 eV. A shell may have gaps between its marks, so its centre is a mean and needn't be a level. Weight in a distant band can pull a mark far out, and the centre too.", "Densities of states are of both spins, and are converged to about 5%, except beside narrow peaks and in dips. Those at the Fermi level are averaged over about 0.1 eV, so beside a steep edge they take in its tail.", "The rest of the states lies in shells that aren't named, such as most elements' outer s, or in no orbital, as between the atoms. Most metals' empty p shells aren't projected on, so their neighbours' counts and shares take in part of that weight.", "These states are calculated without spin–orbit coupling, which would split In 5p."], "values": {"filled_shells": {"Zn 3d": {"electrons_per_atom": 9.9, "centre_eV": -7.84, "lower_mark_eV": -8.1, "upper_mark_eV": -7.5}, "In 5s": {"electrons_per_atom": 1.5, "centre_eV": -3.75, "lower_mark_eV": -7.1, "upper_mark_eV": -1.0}, "In 5p": {"electrons_per_atom": 1.2, "centre_eV": -4.15, "lower_mark_eV": -9.8, "upper_mark_eV": -0.5}, "Ga 4s": {"electrons_per_atom": 1.2, "centre_eV": -5.75, "lower_mark_eV": -10.1, "upper_mark_eV": -1.3}, "Ga 4p": {"electrons_per_atom": 2.1, "centre_eV": -4.13, "lower_mark_eV": -9.0, "upper_mark_eV": -0.8}}, "states_at_the_fermi_level_per_eV_per_atom": 0.32, "mean_states_per_eV_per_atom_in_ranges_from_the_fermi_level": {"−1.5 to 0 eV": 0.34, "−0.3 to 0 eV": 0.33, "0 to 0.3 eV": 0.33, "0 to 1.5 eV": 0.37}, "shares_at_the_fermi_level_percent": {"Ga 4p": 57, "Ga 4s": 24, "In 5p": 7, "In 5s": 4, "Zn 3d": 1, "the rest": 8}, "states_at_the_fermi_level_per_eV_per_atom_of_its_element": {"Zn 3d": 0.012, "In 5s": 0.16, "In 5p": 0.26, "Ga 4s": 0.1, "Ga 4p": 0.24}}, "structure": {"origin_choice": 2, "cell": {"a": 10.459, "c": 8.202}, "sites": [["Zn", "8c", 0, 0, 0], ["In", "4b", 0, 0.25, 0.375], ["Ga", "4a", 0, 0.75, 0.125], ["Ga", "32i", 0.123, 0.0526, 0.6576]], "relaxed_in": "r²SCAN", "starting_structure": "a calculated one from the Alexandria database"}, "ground_state": {"method": "r²SCAN", "program": "our DFT code", "energy_above_hull_meV_per_atom": 109, "magnetic_order": "none"}, "notes_on_the_results": {"notes": ["Within 1.5 eV of the Fermi level the density of states, per eV and atom and averaged over about 0.1 eV, is highest (0.42) at +1.15 eV. Within 1.5 eV of the Fermi level it is lowest (0.29) at −0.95 eV."]}, "run_times": {"this_property": ["Our DFT code, r²SCAN single point with density of states (24 atoms, 6×6×6 k-mesh, 10×10×10 k-mesh for the density of states): 55 s on 16 vCPUs (AMD EPYC)."]}}